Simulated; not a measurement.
{"formula": "CaZn3F8", "space_group": "Cm", "property": "surface energy and band edges", "of": {"face": "(0 0 1)", "terminations": ["half a plane of F, with F at 1.38 Å and Zn at 1.76 Å beneath it as cut", "half a plane of F, with F at 0.25 Å and Zn at 0.73 Å beneath it as cut"]}, "method": {"name": "r²SCAN on a slab", "program": "dft"}, "notes": ["The cut leaves half of one plane on each side, and a face that ends in a whole plane can have very different values.", "The cut breaks 12.4 Zn–F (2.01 to 2.12 Å) and 2.1 Ca–F (2.23 Å) bonds per nm², for the two new faces together.", "The slab's two sides differ, so its energy and stress are their means, and any pair of numbers is in the order of the terminations.", "The slab is bare and stoichiometric. A learned potential (PET-OMat) chose its cut.", "The remaining notes are on the crystal's structure and ground state.", "The gap of a halide in r²SCAN is typically 25 to 35% too narrow, by our tests."], "caution": "Some of these results are doubtful; see the notes after them.", "structure": {"cell": {"a": 12.441, "b": 3.9, "c": 6.498, "beta": 95.26}, "sites": [["Ca", "2a", 0, 0, 0], ["Zn", "2a", 0.1715, 0, 0.5673], ["Zn", "2a", 0.282, 0, 0.1366], ["Zn", "2a", 0.4728, 0, 0.5203], ["F", "2a", 0.1365, 0, 0.2487], ["F", "2a", 0.1794, 0, 0.8729], ["F", "2a", 0.3141, 0, 0.462], ["F", "2a", 0.4589, 0, 0.2098], ["F", "2a", 0.4603, 0, 0.8263], ["F", "2a", 0.6403, 0, 0.5563], ["F", "2a", 0.819, 0, 0.0864], ["F", "2a", 0.9989, 0, 0.5697]], "relaxed_in": "r²SCAN", "starting_structure": "a calculated one from the Alexandria database", "slab": {"atoms": 72, "thickness_A": 19.4, "surface_cell": {"a": 6.52, "b": 7.8, "gamma": 107.4}}}, "values": {"mean_surface_energy_J_per_m2": null, "ionisation_energy_eV": null, "electron_affinity_eV": null}, "ground_state": {"method": "r²SCAN", "program": "dft", "energy_above_hull_meV_per_atom": 58, "magnetic_order": "none"}, "notes_on_the_results": {"notes": ["As cut, the slab has an electric field inside, from a polar cut or from charge that passes between its sides, and it wasn't relaxed. Another termination of this face needn't have one. Such a field tilts a slab's levels, and makes its energy depend on its thickness. So its figures are unreliable, and none is given as a value."], "on_the_method": {"known_error": "None applies, since it gives no value."}}, "run_times": {"this_property": ["The learned potential PET-OMat, first guess at the structure, which DFT may not use (12 atoms): 9 s on 4 vCPUs (Intel Xeon).", "The learned potential PET-OMat, screening and relaxations of candidate slabs, 5 runs (at most 128 atoms): from 84 s (1 face) to 7.2 min (13 faces) on 16 vCPUs (AMD EPYC), summing to 16 min.", "r²SCAN relaxation in a fixed cell, 2 runs (6 k-points, cell with vacuum): 62 s (108 atoms, 6 steps) and 84 s (72 atoms, 13 steps) on 16 vCPUs (Intel Xeon).", "r²SCAN single point, 20 runs: from 10 s (24 atoms, 48 k-points) to 6.4 min (72 atoms, 63 k-points, cell with vacuum) on 16 vCPUs (Intel Xeon), summing to 35 min.", "r²SCAN single point, 6 runs: from 16 s (12 atoms, 96 k-points) to 47 s (72 atoms, 2 k-points, cell with vacuum) on 4 vCPUs (Intel Xeon), summing to 2.6 min.", "r²SCAN single point with band energies (108 atoms, 8 k-points, bands at 17 k-points, cell with vacuum): 3.0 min on 16 vCPUs (Intel Xeon).", "r²SCAN single point with band energies, 2 runs (12 atoms, bands at 1 k-point): 9 s (36 k-points) and 11 s (48 k-points) on 4 vCPUs (Intel Xeon).", "HSE06 single point with band energies (12 atoms, 36 k-points, bands at 3 k-points): 18 s on 16 vCPUs (Intel Xeon).", "HSE06 single point (72 atoms, 2 k-points, cell with vacuum): 52 s on 16 vCPUs (Intel Xeon).", "Together these used 15 vCPU-hours.", "These runs were for 7 cuts of its faces together."]}}